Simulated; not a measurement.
{"formula": "Cr4As3", "space_group": "Cm", "property": "magnetic moments under pressure", "method": {"name": "r²SCAN, from cells of slightly less and more volume with the shape and atoms relaxed, at 0 K", "program": "dft", "known_error": "In our tests of r²SCAN on three strongly magnetic metals, the net moment's fall with pressure was within 12% of the measured one in two of them, but three times too small in YFe₂, and in 29 crystals whose d ln m/d ln V was 1 or more, another meta-GGA found no magnetic order in half, and typically differed by a factor of two in the rest."}, "notes": ["r²SCAN can give V, Cr or Mn moments that are too large, or that the real metal lacks, and may then make it far too soft. In one test, on ten metals in which a third or more of the atoms were of those elements and had at least 1 μB, three bulk moduli were 24 to 43% below the measured ones, and the rest within 18%.", "The remaining notes are on the crystal's structure and ground state.", "r²SCAN puts the magnetic metals Cr, Fe and Co too low in energy beside many of their compounds, so one that has been made can seem unstable, most of all where that element is among its competing phases.", "r²SCAN can give a metal moments that are too large, or that the real one lacks, and can choose the wrong order.", "r²SCAN's large moments on Cr made several metals' volumes over 5% too large in our tests."], "caution": "Some of these results are doubtful; see the notes after them.", "values": {"log_moment_slope_with_log_volume": 0.77, "hydrostatic_bulk_modulus_GPa": 92.9}, "structure": {"cell": {"a": 13.219, "b": 3.666, "c": 9.671, "beta": 103.64}, "sites": [["Cr", "2a", 0, 0, 0], ["Cr", "2a", 0.0008, 0, 0.5097], ["Cr", "2a", 0.223, 0, 0.654], ["Cr", "2a", 0.3509, 0, 0.0442], ["Cr", "2a", 0.4364, 0, 0.7728], ["Cr", "2a", 0.5667, 0, 0.214], ["Cr", "2a", 0.6565, 0, 0.9545], ["Cr", "2a", 0.7757, 0, 0.3352], ["As", "2a", 0.0716, 0, 0.7779], ["As", "2a", 0.1889, 0, 0.1516], ["As", "2a", 0.3605, 0, 0.5064], ["As", "2a", 0.6364, 0, 0.4847], ["As", "2a", 0.8137, 0, 0.8389], ["As", "2a", 0.936, 0, 0.2311]], "relaxed_in": "r²SCAN", "starting_structure": "a measured one from the Crystallography Open Database"}, "ground_state": {"method": "r²SCAN", "program": "dft", "energy_above_hull_meV_per_atom": 40, "magnetic_order": "antiferromagnetic"}, "notes_on_the_results": {"notes": ["With 2% less and more volume (steps of 0.02 in ln V), and the shape and atoms relaxed, in the same magnetic order, the pressure changes by +1.94 and −1.78 GPa, which is a bulk modulus of 92.9 GPa. Each 1% of volume changes a by 0.33%, b by 0.33% and c by 0.33%, and the angles too.", "The integral of the spin density's size, which is 2.01 μB per atom, changes by −1.56% when squeezed and by +1.50% when stretched, so d ln m/d ln V is 0.77.", "Its elastic constants didn't settle whether the structure is mechanically stable, and these results are for it with its symmetry kept.", "The remaining notes are on the crystal's structure and ground state.", "Its volume ends 7% larger than in the measured structure from which it began, which is beyond the usual error.", "Against the structure on which the magnetic orders were first compared, the lowest one's relaxation strains the crystal by up to 3.5% and shifts atoms by up to 0.11 Å."]}, "run_times": {"this_property": ["r²SCAN relaxation in a fixed cell, 7 runs (28 atoms, 216 k-points, spin-polarised): from 2.8 min (3 steps) to 4.5 min (4 steps) on 16 vCPUs (AMD EPYC), summing to 22 min."]}}